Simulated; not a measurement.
{"formula": "Sc3Cu2Zn", "space_group": "P-3m1", "property": "optical response and colour of a metal", "method": {"name": "r²SCAN", "program": "dft", "known_error": "In our tests on 21 metals, its reflectance near 633 nm missed the measured one by 4 percentage points in the median, but by 19 to 28 in copper, TiN and AuAl₂, and in an earlier test by 38 in VN."}, "notes": ["The spectrum is that of independent particles, without local fields or spin–orbit coupling. The free electrons' damping isn't calculated, but taken as 0.1 eV. The transitions between bands are smeared by 0.1 eV, and their lifetimes, which would smooth peaks and dips, are left out.", "A reflectance is a flat surface's at normal incidence, and the colour is that of its mirror reflection in daylight. They and ε are means over polarisations. The film is free-standing and has that mean ε, and the sunlight is AM1.5G. The sphere is far smaller than the wavelength, and a value for a range is a mean over photon energy. The dip is the lowest clear local minimum from 390 to 750 nm, and its place is only rough.", "r²SCAN puts the filled d bands of Cu too high, so any transitions from them begin too low, in a true metal by some tenths of an eV.", "The lowest plasmon is taken as the first energy at which ε₁ rises through zero with an ε₂ under 2, or under 5 if that zero is sharp. The strongest peak of energy loss can lie far higher. Over 8 eV ε₁ often grazes zero, so the plasmon can be many eV wide, and another zero could have counted. Its energy hasn't been tested against measurement."], "values": {"unscreened_plasma_energy_of_free_electrons_eV": 4.44, "least_unscreened_plasma_energy_over_polarisations_eV": 4.21, "polarisation_of_plasmon_and_onset": "none, as they are those of the mean ε", "lowest_plasmon_eV": 13.16, "interband_onset_eV": null, "reflectance_percent": {"450 nm": 38, "550 nm": 38, "633 nm": 43, "650 nm": 44}, "permittivity_at_633_nm": {"ε1": -0.84, "ε2": 9.3}, "dip_in_reflectance": {"wavelength_nm": 500, "reflectance_percent": 35}, "interband_ε2": {"0.5 eV": 55, "0.75 eV": 19, "1 eV": 9.6, "1.25 eV": 11, "1.5 eV": 9.5, "2 eV": 9.0, "3 eV": 9.2, "5 eV": 9.2}, "plasmonic_quality_−ε1/ε2_at_633_nm": 0.09, "colour_CIELAB": {"L*": 68, "a*": 6, "b*": 2, "C*": 6}, "sunlight_absorbed_by_an_opaque_piece_percent": 44, "daylight_through_a_10_nm_film_percent": 45, "width_of_hyperbolic_range_eV": 0.0, "absorption_of_a_small_sphere_in_water_um2_per_um3": {"400 to 700 nm": 22, "700 to 1350 nm": 11}, "mean_interband_ε2_from_800_to_2500_nm": 17}, "structure": {"cell": {"a": 4.62, "c": 11.337}, "sites": [["Sc", "2c", 0, 0, 0.245], ["Sc", "2d", "1/3", "2/3", 0.0788], ["Sc", "2d", "1/3", "2/3", 0.5828], ["Cu", "1a", 0, 0, 0], ["Cu", "1b", 0, 0, 0.5], ["Cu", "2d", "1/3", "2/3", 0.8284], ["Zn", "2d", "1/3", "2/3", 0.3295]], "relaxed_in": "r²SCAN", "starting_structure": "a calculated one from the Alexandria database"}, "ground_state": {"method": "r²SCAN", "program": "dft", "energy_above_hull_meV_per_atom": 7, "magnetic_order": "none"}, "notes_on_the_results": {"notes": ["The free electrons' plasma energy is 4.44 eV (4.6 across c and 4.2 along c). The mean ε₁ first rises through zero at 2.15 eV, but with an ε₂ of 8.8 that is too damped to count as a plasmon. The lowest zero that is sharp, or has little loss, is the plasmon at 13.16 eV.", "Up to 8 eV, the mean ε₂ of the transitions between bands has local peaks of 10 at 2.8 eV and 9.8 at 5.3 eV. It is already over 1 at 0.3 eV, the lowest energy that is looked at, so no onset is given. A clear window, in which it stays under 1 just above the plasmon, is looked for only where the plasmon lies under 5 eV.", "The absorption of a small sphere of it in water has no strong, clear peak between 0.5 and 5 eV, but rises to 45 μm² per μm³ by 5 eV. The sphere's plasmon needs ε₁ near −3.5 and a small ε₂."]}, "run_times": {"this_property": ["r²SCAN single point with independent-particle optics (12 atoms, 400 k-points, 177 bands, k·p interpolation between the k-points): 2.6 min on 4 vCPUs (Intel Xeon)."]}}